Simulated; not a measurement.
{"formula": "Ba4AsTe2Cl", "space_group": "P2/m", "property": "band gap", "method": {"name": "HSE06, without phonons or spin–orbit coupling, but for the values that name the coupling", "program": "dft", "known_error": "In our tests on 150 semiconductors to which it gave 1 to 4 eV, HSE06 missed the measured gap by 0.3 eV on average, and was up to about 1 eV too narrow in ionic ones."}, "notes": ["The change that spin–orbit coupling makes to the gap is from HSE06 made self-consistent with it.", "In our tests on 16 gaps under 4 eV, HSE06 with the coupling was 0.2 eV narrower than measured on average, and it can be 1 eV narrower in an ionic crystal."], "structure": {"cell": {"a": 8.275, "b": 4.834, "c": 8.343, "beta": 109.04}, "sites": [["Ba", "2m", 0.2402, 0, 0.7604], ["Ba", "2n", 0.2367, 0.5, 0.2319], ["As", "1a", 0, 0, 0], ["Te", "1f", 0, 0.5, 0.5], ["Te", "1g", 0.5, 0, 0.5], ["Cl", "1e", 0.5, 0.5, 0]], "relaxed_in": "r²SCAN+rVV10", "starting_structure": "a calculated one from the Alexandria database"}, "values": {"band_gap_eV": 1.24, "gap_type": "direct", "valence_top_at": "Γ", "conduction_bottom_at": "Γ", "least_direct_gap_eV": 1.24, "band_gap_with_spin_orbit_eV": 1.09, "least_direct_gap_with_spin_orbit_eV": 1.09}, "ground_state": {"method": "r²SCAN+rVV10", "program": "dft", "energy_above_hull_meV_per_atom": 32, "band_gap_eV": 0.83, "band_gap_with_spin_orbit_eV": 0.71, "magnetic_order": "none"}, "run_times": {"this_property": ["HSE06 single point with band energies (8 atoms, 54 k-points, bands at 7 k-points): 51 s on 16 vCPUs (Intel Xeon).", "HSE06 single point (8 atoms, 12 k-points): 10 s on 16 vCPUs (Intel Xeon).", "HSE06+SOC single point (8 atoms, 12 k-points): 51 s on 16 vCPUs (Intel Xeon).", "Together these used 30 vCPU-minutes."]}}